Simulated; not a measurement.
{"formula": "FrCrF6", "space_group": "C2/m", "property": "refractive index and optical absorption", "method": {"name": "r²SCAN+U by independent particles, moved to HSE06's gap, without excitons, local fields, phonons or spin–orbit coupling", "program": "dft", "known_error": "We have no test on magnets, and in our tests on 54 other crystals with direct gaps over 1.2 eV, it missed the refractive index measured below the gap by 3% on average."}, "notes": ["The onsets share the error of HSE06's gap. In our tests on 44 magnetic insulators of 3d metals, HSE06 missed the measured gap, mostly an edge of absorption, by 0.7 eV on average, and was usually too wide.", "Coordinates of k are in the reciprocal axes of the conventional cell.", "The remaining notes are on the crystal's structure and ground state.", "Nearly all the compounds of Fr from which the hull is built are copies of like elements' compounds, so a missing competing phase is likelier than usual.", "In our tests on five chlorides and bromides, the gap in r²SCAN with a U was up to 1.5 eV too narrow. We have tested no fluoride, whose gap may be several eV too narrow.", "r²SCAN+U can choose the wrong magnetic order, or give one to a crystal that really has none.", "With a U, an order of the d orbitals can distort a crystal far more than it really does."], "caution": "Some of these results are doubtful; see the notes after them.", "structure": {"cell": {"a": 7.104, "b": 7.903, "c": 5.329, "beta": 101.31}, "sites": [["Fr", "2a", 0, 0, 0], ["Cr", "2d", 0, 0.5, 0.5], ["F", "4i", 0.2738, 0, 0.5873], ["F", "8j", 0.0849, 0.3413, 0.7305]], "relaxed_in": "r²SCAN+U (U = 1 eV on Cr)", "starting_structure": "a guess, made by putting other elements into another crystal's structure, with its cell estimated from like compounds, by learned potentials and a fit to DFT's volumes"}, "values": {"refractive_index_at_long_wavelengths": 1.65, "electronic_permittivity": 2.71, "refractive_index_at_589_nm": 1.69, "refractive_index_at_589_nm_by_polarisation": {"along b": 1.67, "at 6° from c": 1.68, "nearly perpendicular to the bc plane": 1.71}, "birefringence_at_long_wavelengths": 0.031, "birefringence_at_589_nm": 0.034, "abbe_number": 20, "onset_of_direct_absorption_at_1_per_μm_eV": 2.93, "onset_above_band_gap_eV": 0.02, "onset_of_direct_absorption_at_10_per_μm_eV": 4.64, "direct_absorption_at_589_nm_per_μm": 0, "efficiency_of_an_ideal_solar_cell_0.5_μm_thick_by_direct_absorption_percent": 2.0}, "ground_state": {"method": "r²SCAN+U", "program": "dft", "energy_above_hull_meV_per_atom": 0, "magnetic_order": "ferromagnetic", "kind_of_order_is_decided_in_this_method": false}, "notes_on_the_results": {"notes": ["Every transition is moved up by 1.99 eV, which makes the least direct gap 2.93 eV, as in HSE06. The band gap in HSE06 is 2.91 eV, and without phonons nothing is absorbed between the two.", "The transition across r²SCAN+U's least direct gap, at the zone-boundary point k = (0.5, 0.5, −0.5), is forbidden or nearly so: its Kane energy 2|p|²/m is under 0.01 eV. No transition at that point up to 3.0 eV higher has a mean Kane energy of 1 eV.", "Some polarisation reaches 1 per μm at 2.93 eV, but from 3.13 to 4.30 eV none does, and only at 4.35 eV do they all. The first polarisation lies along a and the last nearly perpendicular to the bc plane, 17° apart. In between, the strongest absorption falls back to 0.00 per μm, at 3.31 eV.", "Up to 10 eV, the mean ε₂, smoothed by 0.1 eV, has peaks of 3.2 at 5.0 eV, 2.7 at 6.0 eV, 1.6 at 7.1 eV and 2.6 at 8.6 eV.", "Sunlight (AM1.5G) offers 2.4 mA/cm² above the band gap of 2.91 eV, of which a film 500 nm thick on a mirror, with no reflection at its front, absorbs 0.8. With only the radiative loss of a perfect absorber with that gap, a film's efficiency would be 2.0%. That is as uncertain as the absorption near the edge.", "The shift exceeds the gap that it corrects, so the strength of the absorption near the edge is uncertain. Where that absorption is strong, the index is uncertain too, even at long wavelengths. In a magnet one shift for all transitions is crude, and those within an ion's own shell, which colour many such crystals, are missing.", "A weaker band lies below the main absorption, and the onset at 1 per μm may be either's.", "The remaining notes are on the crystal's structure and ground state.", "The crystal's relaxation began in space group R-3m with 8 atoms in the primitive cell, and didn't keep that symmetry.", "The magnetic order is undecided, since the lowest states are too close to rank with confidence."]}, "run_times": {"this_property": ["HSE06 single point with band energies (8 atoms, 48 k-points, bands at 6 k-points, spin-polarised): 58 s on 16 vCPUs (Intel Xeon).", "r²SCAN+U single point with independent-particle optics, 2 runs (8 atoms, 270 k-points, spin-polarised): 22 s (1 k-point for the optics, 17 empty bands) and 2.8 min (35 empty bands, k·p interpolation between the k-points) on 16 vCPUs (Intel Xeon).", "Together these used 67 vCPU-minutes."]}}